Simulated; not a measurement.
{"formula": "MnSbF4", "space_group": "I4_1/amd", "property": "electric field gradients and quadrupole couplings", "method": {"name": "r²SCAN+U (U = 1.7 eV on Mn)", "program": "dft", "known_error": "In our tests on 74 crystals, none a known magnet or with a U, 83 quadrupole couplings lay typically 10% from the measured ones, but small ones can be far off, and in four salts with nearly degenerate d orbitals Fe's Mössbauer splittings were mostly 1.6 to 3 times too large."}, "notes": ["The gradients are for atoms at rest. Vzz is the tensor's principal value of largest size. A coupling is the size of eQVzz/h, for the isotope's tabulated quadrupole moment Q (Stone, IAEA, INDC(NDS)-0833, 2021).", "Spin–orbit coupling is left out, which can move the gradients at and beside Sb. In our tests it moved some heavy elements' by next to nothing, and Bi's in Bi₂Se₃ by over half.", "The gradients are those of the magnetic state, whose order, uneven filling of the orbitals or slight distortion can give a site a gradient or an asymmetry that the structure's symmetry forbids. Where it makes a site's atoms differ, the largest is given. An NQR line leaves out the hyperfine field of that order, which would split it.", "The remaining notes are on the crystal's structure and ground state.", "In our tests on five chlorides and bromides, the gap in r²SCAN with a U was up to 1.5 eV too narrow. We have tested no fluoride, whose gap may be several eV too narrow.", "r²SCAN+U can choose the wrong magnetic order, or give one to a crystal that really has none."], "values": {"sites": {"Mn": {"Vzz_1e21_V_per_m2": 2.78, "asymmetry": 0.0, "isotope": "55Mn", "quadrupole_coupling_size_MHz": 22.2, "highest_NQR_line_MHz": 6.66}, "Sb": {"Vzz_1e21_V_per_m2": -72.2, "asymmetry": 0.0, "Vzz_axis": "along c", "isotope": "121Sb", "quadrupole_coupling_size_MHz": 947, "highest_NQR_line_MHz": 284}, "F": {"Vzz_1e21_V_per_m2": 10.0, "asymmetry": 0.1}}}, "structure": {"origin_choice": 2, "cell": {"a": 8.003, "c": 5.961}, "sites": [["Mn", "4a", 0, 0.75, 0.125], ["Sb", "4b", 0, 0.25, 0.375], ["F", "16h", 0, 0.0136, 0.7375]], "relaxed_in": "r²SCAN+U (U = 1.7 eV on Mn)", "starting_structure": "a calculated one from the Alexandria database"}, "ground_state": {"method": "r²SCAN+U", "program": "dft", "energy_above_hull_meV_per_atom": 373, "magnetic_order": "antiferromagnetic"}, "notes_on_the_results": {"notes": ["By Löwdin's projections, Sb's p orbital along the axis of Vzz holds 1.04 electrons, and the two across it 0.40 each on average. These counts move charge from anions to cations, so they compare only between sites with like neighbours, and to about 0.03 electron. In our tests such counts followed large changes of a gradient, but not always those of about 10%."]}, "run_times": {"this_property": ["r²SCAN+U single point with electric field gradients (12 atoms, 256 k-points, spin-polarised): 62 s on 4 vCPUs (AMD EPYC).", "r²SCAN+U single point (12 atoms, 256 k-points, spin-polarised): 1.8 min on 4 vCPUs (AMD EPYC).", "Together these used 11 vCPU-minutes."]}}